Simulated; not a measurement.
{"property": "cleavage", "host": "NiGa", "host_structure": "B2", "plane": "(1 1 1)", "series": ["The cleavage of B2 NiGa", "The cleavage of B2 crystals on (1 1 1)"], "definition": "The work of separation is the energy to part the crystal at a cut, per unit area, and so is the sum of the two new faces' energies. The rigid one moves the two sides apart with no atom relaxed, and the traction is its slope with the opening. The cut is the one with the lowest relaxed work that was found in the plane's own cell, and the lowest work also counts any wider cell that was searched. Griffith's toughness is the stress intensity at which a sharp mode-I crack on this plane releases the lowest work, by anisotropic elasticity in plane strain. It is given as a range over the directions of the crack's front. It leaves out lattice trapping and plastic flow, so a ductile metal's real toughness is far higher. The z axis is the plane's normal, so a slab's upper face is (1 1 1).", "method": "r²SCAN in VASP 6.6.1 (a patched build), on 20 atoms that are 16.6 Å thick, in a cell of 4.07 × 4.07 Å at 60°, with about 12.5 Å of vacuum once they're apart. The learned potential PET-MAD ranked 2 cuts of the plane's own cell, and searched the lowest for other forms, in 60 relaxations from shakes and bursts of heat. It searched 1 doubled cell likewise, for reconstructions and stepped cuts, in 346 more. r²SCAN then relaxed the starts that are listed, and every value and structure here is DFT's. No atom was added or removed, and a reconstruction of a longer period would be missed. Proposed forms in which a layer peels off were left out, since in a metastable crystal they begin another phase. So were clean faces on which the search's heat or hard shakes had put an atom on another element's site, or sunk one metal below another, which takes diffusion. The slab's middle, with 6 of its atoms, was held as in the crystal. The rest was relaxed on 48 k-points, and the energy is on 144 k-points, with Methfessel–Paxton smearing of 0.2 eV and, where its faces differ, a dipole correction. A relaxation had that only if the slab has a gap and its two vacuum levels differ by over 1 eV. The closed cell has the same points in the plane, and its cut was opened by lengthening its third vector, with fewer points along that as it opens, which can move the curve's tail by up to 3% of the work. All values are from plane waves to 600 eV and the PAW datasets Ni_sv_GW and Ga_h. Stresses were corrected for the basis's Pulay stress. Moments, parallel on each face, were tried on any d elements among the atoms that lose bonds. A magnetic state is given if it's over 4 meV lower, so where moments are just setting in, a traction can be too high by a few per cent of the peak. PBEsol, RPBE and r²SCAN+rVV10 repeated the key energies, and the traction at r²SCAN's peak, as single points on its structures, strained to their own lattices, but for r²SCAN+rVV10, which is on r²SCAN's. The other functionals had the starting moments of r²SCAN's magnetic states, and tried no others. Bader's charges are from critic2. Neighbours are listed out to 3.04 Å, or to 1.22 times the nearest one's distance if that is more, and gaps are those on the k-mesh. There is no spin–orbit coupling, zero-point motion or temperature.", "known_errors": "The main method missed its check against published measurements, most of them taken from abstracts or at second hand: Griffith's toughness was off by 64% (1.3 MPa√m) at the median of 12 measured planes of metallic crystals, and too low in 9, as plastic flow adds to the real one, and the order was right in 60% of the pairs whose measurements differ by over 30%. The plane of lowest toughness was one that is seen to cleave most readily in 36 of 47 crystals. In a sample of planes, a finer k-mesh or a thicker slab moved the work by under 1%, but by 3% where a face reconstructs deeply. Single points in a second code, our DFT code, on the same structures gave most works within 2%, and all within about 4%. With dispersion a slab still attracts its images: twice the vacuum raised such functionals' works by up to 0.013 J/m², which is 3% of a layered crystal's. A harder search of the wider cells was then added wherever a wider form competes, except in metallic elements, but such a plane may have a still lower one. The traction is that of the cut of the lowest rigid work, and on the learned potential another cut's peak is over 10% lower in 4% of planes.", "rigid_work_of_separation_J_per_m2": {"r2SCAN": 3.67, "PBEsol": 3.84, "RPBE": 2.74, "r2SCAN+rVV10": 4.27}, "relaxed_work_of_separation_J_per_m2": {"r2SCAN": 3.16, "PBEsol": 3.34, "RPBE": 2.3, "r2SCAN+rVV10": 3.77}, "relaxed_work_of_separation_in_a_wider_cell_J_per_m2": {"r2SCAN": 2.89, "PBEsol": 3.09, "RPBE": 2.08, "r2SCAN+rVV10": 3.51}, "agreement_on_the_lowest_work": "The methods span 1.43 J/m², or 49% of their mean size.", "peak_traction_GPa": {"r2SCAN": 21.1, "PBEsol": 21.5, "RPBE": 16.3, "r2SCAN+rVV10": 22.7}, "agreement_on_the_traction": "The methods span 6.4 GPa, or 31% of their mean size.", "opening_at_the_peak_r2SCAN_ang": 0.55, "Griffith_toughness_r2SCAN_MPa_sqrt_m": [0.68, 0.73], "stiffness_along_the_normal_r2SCAN_GPa": 308, "cut": {"bonds_broken_in_the_cell": "6 Ni–Ga of 2.49 Å, 3 Ni–Ni of 2.88 Å, 3 Ga–Ga of 2.88 Å", "outermost_atoms": "1 Ga on the upper face and 1 Ni on the lower", "gap_between_its_atomic_planes_ang": 0.83, "bonds_broken_per_nm2": 83.7, "rigid_work_per_broken_bond_r2SCAN_eV": 0.27}, "perfect_crystal_r2SCAN": {"space_group": "Pm-3m (221)", "conventional_cell_to_which_the_indices_refer": {"a_ang": 2.878}, "atoms": [{"element": "Ni", "neighbours_ang": "8 Ga at 2.492, 6 Ni at 2.878", "bader_charge_e": -0.35}, {"element": "Ga", "neighbours_ang": "8 Ni at 2.492, 6 Ga at 2.878", "bader_charge_e": 0.35}]}, "rigid_opening_r2SCAN": {"columns": ["opening_ang", "energy_J_per_m2", "traction_GPa"], "rows": ["0 | 0.0 | 0.08", "0.15 | 0.105 | 12.4", "0.3 | 0.339 | 18.2", "0.45 | 0.632 | 20.7", "0.55 | 0.84 | 21.1", "0.6 | 0.946 | 21.0", "0.8 | 1.361 | 20.4", "1.05 | 1.84 | 16.9", "1.4 | 2.402 | 14.8", "1.9 | 2.96 | 7.43", "2.6 | 3.357 | 3.79", "3.6 | 3.578 | 1.16", "apart | 3.667 | –"]}, "starts_on_the_coarser_mesh_r2SCAN": [{"start": "the rigid cut", "work_J_per_m2": 3.16, "ended": "as the one given"}, {"start": "a shake of the best", "work_J_per_m2": 3.16}, {"start": "the potential's lowest", "cells": 2, "cut": "another, which is stepped", "work_J_per_m2": 2.89, "ended": "as the one given"}], "relaxed_slab_r2SCAN": {"work_function_eV": {"upper_face": 4.73, "lower_face": 4.56}, "outermost_atoms_of_the_upper_face": [{"element": "Ga", "depth_ang": 0.0, "moved_outwards_ang": 0.0, "moved_sideways_ang": 0.0, "neighbours_ang": "3 Ni at 2.505, 1 Ni at 2.520, 3 Ga at 2.792", "bader_charge_e": 0.24}, {"element": "Ni", "depth_ang": 0.87, "moved_outwards_ang": -0.04, "moved_sideways_ang": 0.0, "neighbours_ang": "4 Ga at 2.435, 3 Ga at 2.505, 3 Ni at 2.871", "bader_charge_e": -0.45}, {"element": "Ga", "depth_ang": 1.51, "moved_outwards_ang": 0.16, "moved_sideways_ang": 0.0, "neighbours_ang": "3 Ni at 2.435, 3 Ni at 2.558, 1 Ni at 2.637, 3 Ga at 2.792, 3 Ga at 2.960", "bader_charge_e": 0.32}], "outermost_atoms_of_the_lower_face": [{"element": "Ni", "depth_ang": 0.0, "moved_outwards_ang": -0.31, "moved_sideways_ang": 0.0, "neighbours_ang": "1 Ga at 2.262, 3 Ga at 2.367, 3 Ni at 2.657", "bader_charge_e": -0.23}, {"element": "Ga", "depth_ang": 0.29, "moved_outwards_ang": 0.24, "moved_sideways_ang": 0.0, "neighbours_ang": "3 Ni at 2.367, 3 Ni at 2.535, 1 Ni at 2.690", "bader_charge_e": 0.26}, {"element": "Ni", "depth_ang": 1.24, "moved_outwards_ang": 0.12, "moved_sideways_ang": 0.0, "neighbours_ang": "3 Ga at 2.535, 4 Ga at 2.562, 3 Ni at 2.657, 3 Ni at 2.923", "bader_charge_e": -0.19}, {"element": "Ga", "depth_ang": 2.26, "moved_outwards_ang": -0.07, "moved_sideways_ang": 0.0, "neighbours_ang": "1 Ni at 2.262, 1 Ni at 2.445, 3 Ni at 2.457, 3 Ni at 2.562, 3 Ga at 2.809", "bader_charge_e": 0.36}], "structure": {"cell_ang": [[4.07, 0.0, 0.0], [2.035, 3.525, 0.0], [0.0, 0.0, 28.3]], "atoms_ang": ["Ni 2.035 1.175 6.556", "Ga 0.000 0.000 6.845", "Ni 4.070 2.350 7.796", "Ga 2.035 1.175 8.818", "Ni 6.105 3.525 9.535", "Ga 4.070 2.350 10.358", "Ni 8.140 4.699 11.263", "Ga 6.105 3.525 12.065", "Ni 10.175 5.874 12.896", "Ga 8.140 4.699 13.727", "Ni 12.209 7.049 14.558", "Ga 10.175 5.874 15.388", "Ni 14.244 8.224 16.219", "Ga 12.209 7.049 17.052", "Ni 16.279 9.399 17.893", "Ga 14.244 8.224 18.731", "Ni 18.314 10.574 19.518", "Ga 16.279 9.399 20.531", "Ni 20.349 11.749 21.168", "Ga 18.314 10.574 22.038"]}}, "slab_in_the_wider_cell_r2SCAN": {"cell": "4.07 × 7.05 Å", "sort": "a stepped cut, which shares the atoms otherwise between the sides", "work_function_eV": 4.65, "outermost_atoms_of_either_face": [{"element": "Ni", "depth_ang": 0.0, "neighbours_ang": "1 Ga at 2.263, 1 Ga at 2.372, 2 Ga at 2.392, 3 Ni at 2.662", "bader_charge_e": -0.21}, {"element": "Ga", "depth_ang": 0.3, "neighbours_ang": "2 Ni at 2.392, 2 Ni at 2.511, 1 Ni at 2.553, 1 Ni at 2.663, 1 Ga at 2.825", "bader_charge_e": 0.25}, {"element": "Ga", "depth_ang": 0.37, "neighbours_ang": "1 Ni at 2.372, 2 Ni at 2.515, 2 Ni at 2.541, 2 Ga at 2.813, 1 Ga at 3.033", "bader_charge_e": 0.26}, {"element": "Ni", "depth_ang": 1.25, "neighbours_ang": "2 Ga at 2.451, 4 Ga at 2.511, 1 Ga at 2.530, 1 Ni at 2.658, 1 Ni at 2.842, 2 Ni at 2.878", "bader_charge_e": -0.36}, {"element": "Ni", "depth_ang": 1.29, "neighbours_ang": "2 Ga at 2.463, 4 Ga at 2.538, 1 Ga at 2.553, 2 Ni at 2.664, 2 Ni at 2.869, 1 Ni at 2.912", "bader_charge_e": -0.29}], "structure": {"cell_ang": [[4.07, 0.0, 0.0], [0.0, 7.049, 0.0], [0.0, 0.0, 29.1]], "atoms_ang": ["Ni -2.035 1.200 6.617", "Ni -2.035 5.902 7.864", "Ga 0.000 -0.021 6.918", "Ga 2.035 3.542 6.989", "Ni -4.070 2.331 7.911", "Ni -4.070 6.995 9.581", "Ga -2.035 1.170 8.879", "Ga 0.000 4.714 8.538", "Ni -6.105 3.580 9.502", "Ni -6.105 8.195 11.295", "Ga -4.070 2.360 10.373", "Ga -2.035 5.857 10.370", "Ni -8.140 4.694 11.202", "Ni -8.140 9.399 12.895", "Ga -6.105 3.523 12.035", "Ga -4.070 7.035 12.062", "Ni -10.175 5.875 12.895", "Ni -10.175 10.574 14.557", "Ga -8.140 4.700 13.726", "Ga -6.105 8.224 13.726", "Ni -12.210 7.049 14.557", "Ni -12.210 11.749 16.218", "Ga -10.175 5.875 15.388", "Ga -8.140 9.399 15.388", "Ni -14.244 8.224 16.218", "Ni -14.244 12.929 17.912", "Ga -12.210 7.051 17.079", "Ga -10.175 10.588 17.052", "Ni -16.279 9.428 17.819", "Ni -16.279 14.044 19.612", "Ga -14.244 8.214 18.741", "Ga -12.210 11.766 18.743", "Ni -18.314 10.628 19.532", "Ni -18.314 15.293 21.203", "Ga -16.279 9.404 20.235", "Ga -14.244 12.909 20.576", "Ni -20.349 11.721 21.250", "Ni -20.349 16.424 22.497", "Ga -18.314 10.595 22.196", "Ga -16.279 14.081 22.124"]}}, "run_times": ["r²SCAN relaxation of the crystal, in VASP (2 atoms): 361 s on 16 vCPUs (AMD EPYC).", "a search of cuts and their faces on the learned potential PET-MAD (20 atoms): 174 s on 16 vCPUs (AMD EPYC).", "r²SCAN relaxation of a slab, in VASP (20 atoms): 4,366 s on 16 vCPUs (AMD EPYC).", "r²SCAN trial of moments, in VASP (20 atoms): 3,360 s on 16 vCPUs (AMD EPYC).", "r²SCAN relaxation of a slab, from a shake, in VASP (20 atoms): 6,572 s on 16 vCPUs (AMD EPYC).", "r²SCAN single point of the closed cell, in VASP (20 atoms): 1,732 s on 16 vCPUs (AMD EPYC).", "r²SCAN single point of a slab, in VASP, 2 runs (20 atoms): 2,565 to 9,280 s each on 16 vCPUs (AMD EPYC).", "r²SCAN single point of a partly opened cut, in VASP, 11 runs (20 atoms): 1,993 to 15,836 s each on 16 vCPUs (AMD EPYC, Intel Xeon).", "PBEsol relaxation of the crystal, in VASP (2 atoms): 31 s on 16 vCPUs (AMD EPYC).", "PBEsol single point of the closed cell, in VASP (20 atoms): 623 s on 16 vCPUs (Intel Xeon).", "PBEsol single point of a slab, in VASP, 2 runs (20 atoms): 491 to 625 s each on 16 vCPUs (AMD EPYC, Intel Xeon).", "PBEsol single point of a partly opened cut, in VASP (20 atoms): 427 s on 16 vCPUs (Intel Xeon).", "RPBE relaxation of the crystal, in VASP (2 atoms): 32 s on 16 vCPUs (AMD EPYC).", "RPBE single point of the closed cell, in VASP (20 atoms): 533 s on 16 vCPUs (AMD EPYC).", "RPBE single point of a slab, in VASP, 2 runs (20 atoms): 432 to 606 s each on 16 vCPUs (AMD EPYC, Intel Xeon).", "RPBE single point of a partly opened cut, in VASP (20 atoms): 686 s on 16 vCPUs (Intel Xeon).", "r²SCAN+rVV10 single point of the closed cell, in VASP (20 atoms): 923 s on 16 vCPUs (Intel Xeon).", "r²SCAN+rVV10 single point of a slab, in VASP, 2 runs (20 atoms): 1,831 to 2,076 s each on 16 vCPUs (AMD EPYC).", "r²SCAN+rVV10 single point of a partly opened cut, in VASP (20 atoms): 2,549 s on 16 vCPUs (Intel Xeon).", "a search of faces in a wider cell on the learned potential PET-MAD, 2 runs (40 atoms): 499 to 1,264 s each on 16 vCPUs (AMD EPYC).", "r²SCAN relaxation of a slab, in VASP, 3 runs (40 atoms): 4,669 to 9,311 s each on 32 vCPUs (AMD EPYC, Intel Xeon).", "r²SCAN trial of moments, in VASP (40 atoms): 11,716 s on 32 vCPUs (AMD EPYC).", "r²SCAN single point of a slab, in VASP, 2 runs (40 atoms): 10,211 to 10,768 s each on 32 vCPUs (AMD EPYC, Intel Xeon).", "PBEsol single point of a slab, in VASP, 2 runs (40 atoms): 2,039 to 2,750 s each on 32 vCPUs (AMD EPYC, Intel Xeon).", "RPBE single point of a slab, in VASP, 2 runs (40 atoms): 3,167 to 3,921 s each on 32 vCPUs (AMD EPYC).", "r²SCAN+rVV10 single point of a slab, in VASP, 2 runs (40 atoms): 5,522 to 7,065 s each on 32 vCPUs (AMD EPYC).", "r²SCAN phonons and stiffness of the unstrained crystal, in VASP (32 atoms): 17,707 s on 32 vCPUs (AMD EPYC)."]}